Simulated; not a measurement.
{"formula": "Na4MgTeO6", "space_group": "C2", "property": "point defect", "of": {"defect": "Te on Mg's site"}, "method": {"name": "r²SCAN supercell at one k-point, searched from several starting structures in PBEsol, corrected for its size, and set against HSE06's band edges", "program": "VASP 6.6.1, with our DFT code for the band edges and the permittivity, and pydefect 0.10.1 for the correction"}, "notes": ["Charges from +4 to 0 were calculated, in a supercell of 96 atoms whose images lie 10.9 Å apart. There, at one mean-value k-point, away from Γ, VASP relaxed 19 defect structures with PBEsol, and then, with r²SCAN, the best at each charge that the defect held. A relaxation stops, often at its first step in the second functional, once it is predicted to gain under 4 meV more in the first or 8 meV in the second, and that gain is counted. One that runs out of steps may have up to 50 meV left. The size correction (after Kumagai and Oba) uses a static permittivity of 6.8 to 10.8 by axis.", "Only the nearest neighbours are listed, so longer bonds may be left out.", "The remaining notes are on the crystal's structure and ground state.", "The gap in r²SCAN is typically 20 to 30% too narrow, by our tests."], "caution": "Some of these results are doubtful; see the notes after them.", "values": {"stable_charges": null, "transition_levels": null, "formation_energy_with_fermi_level_at_valence_band_top_eV": null, "formation_energy_with_fermi_level_in_mid_gap_eV": null}, "structure": {"cell": {"a": 5.449, "b": 9.397, "c": 5.67, "beta": 109.25}, "sites": [["Na", "2a", 0, 0, 0], ["Na", "2a", 0, 0.3177, 0], ["Na", "2a", 0, 0.6637, 0], ["Na", "2b", 0, 0.1597, 0.5], ["Mg", "2b", 0, 0.8273, 0.5], ["Te", "2b", 0, 0.4927, 0.5], ["O", "4c", 0.2001, 0.6477, 0.7077], ["O", "4c", 0.225, 0.4811, 0.296], ["O", "4c", 0.2361, 0.351, 0.709]], "relaxed_in": "r²SCAN", "starting_structure": "a guess, made by putting other elements into another crystal's structure, and relaxing or resizing it with learned potentials"}, "ground_state": {"method": "r²SCAN", "program": "our DFT code", "energy_above_hull_meV_per_atom": 0, "magnetic_order": "none"}, "notes_on_the_results": {"notes": ["The band edges are HSE06's, by our DFT code, 4.6 eV apart. Aligned by the mean electrostatic potential, HSE06's valence-band top lies 0.86 eV below r²SCAN's, and its conduction-band bottom 0.27 eV above r²SCAN's, whose gap is 3.48 eV with the supercell's settings. These values leave out spin–orbit coupling, which hardly changes the ground state's gap. Unless it is said below, a deep level stays put while those edges move, so its depth changes by that edge's shift.", "The defect's levels aren't settled, since at a charge of +4 a run didn't finish or didn't settle.", "The study goes on without counting those runs of the defect, so none of the numbers below is settled. As the Fermi level rises through the gap, the defect's charge goes from +4 to +2, then 0. (+4/+2) lies 1.12 eV above the valence-band top and 3.48 eV below the conduction-band bottom. It takes more than one electron at once (negative U), and there the charge +3 lies 0.14 eV higher. (+2/0) lies 2.97 eV above the valence-band top and 1.64 eV below the conduction-band bottom. It takes more than one electron at once (negative U), and there the charge +1 lies 0.14 eV higher.", "At a charge of +4, it has 6 O at 1.95 Å, where Mg had 6 O at 2.13 to 2.16 Å. At a charge of +2, it has 6 O at 2.15 to 2.21 Å, where Mg had 6 O at 2.13 to 2.16 Å. At a charge of 0, it has 4 O at 1.92 to 2.26 Å, where Mg had 6 O at 2.13 to 2.16 Å (of which 2 O are now 2.46 Å away).", "Formation energy, not settled: 2.10 eV with the Fermi level in mid-gap (−4.75 eV at the valence-band top and 3.43 eV at the conduction-band bottom), under the conditions of growth that favour the defect most, with chemical potentials, counted from the elements at 0 K, of −1.39 eV for Te and −5.08 eV for Mg, in equilibrium with solid Na₂TeO₃ from the Materials Project. Under the conditions that favour it least, it costs 4.43 eV more. Where the energy is below zero, the defect would form until it had moved the Fermi level.", "At a charge of 0 the defect can capture a hole from the valence-band top, which frees 2.83 eV. Its luminescence isn't settled, since its levels aren't, so these numbers are only for information. The atoms then move, by 1.9 amu^½ Å in mass-weighted distance, and give 1.07 eV to phonons, so the emission peaks at 1.76 eV. Of that relaxation, 0.38 eV is the correction for the cell's size, mostly for the ions' polarisation beyond it. The motion and its forces are only those within the cell. By the forces that set off that motion, the phonons' mean energy is 54 meV, and so the Huang–Rhys factor is 20. That makes the band 0.56 eV wide at half its height in the cold, and 0.64 eV at 300 K. The two states' parabolas cross 0.72 eV up, which is the classical barrier to capture without light. Any error in HSE06's gap passes into these energies. This capture is at the level (+1/0), 2.83 eV above the valence-band top and 1.78 eV below the conduction-band bottom. That isn't among the levels above, since the state at a charge of +1 misses being stable by 0.14 eV where it comes nearest. In that state, with one unpaired electron and 86% of the atoms' spin on one Te and four O, it has 4 O at 1.96 to 2.24 Å, where Mg had 6 O at 2.13 to 2.16 Å (of which 2 O are now 2.40 Å away).", "At a charge of +4 at least one starting structure didn't settle, or rearranged the whole cell, and is left out. No run was made at a negative charge, since the search stops where PBEsol shows no level of the defect's own for more electrons, so such a state isn't ruled out.", "Another form of this crystal is 1 meV per atom lower, so this one may be unstable to a distortion that this supercell can't hold."], "on_the_method": {"known_error": "This sort of defect wasn't checked systematically, but donors' levels deeper than 0.1 eV were 0.4 eV from measured ones on average, and anion vacancies' 0.6 eV; formation energies were 0.5 eV off for Schottky and Frenkel pairs, nearly all in halides, and a like calculation of neutral oxygen vacancies was 0.8 eV off."}}, "run_times": {"this_property": ["Our DFT code, r²SCAN single point (12 atoms, 84 k-points): 12 s on 4 vCPUs (Intel Xeon).", "Our DFT code, HSE06 single point with band energies (12 atoms, 36 k-points, bands at 1 k-point): 48 s on 16 vCPUs (Intel Xeon).", "Our DFT code, r²SCAN single point with band energies (12 atoms, 135 k-points, bands at 4 k-points): 17 s on 4 vCPUs (Intel Xeon).", "Our DFT code, r²SCAN DFPT Γ-point phonons, permittivity and Born charges with their ground state (12 atoms, 84 k-points, further k-points of its own for the field's response): 41 s on 16 vCPUs (Intel Xeon).", "pydefect, finite-size charge corrections, 19 runs: 1 to 3 s each on 4 vCPUs (AMD EPYC), summing to 38 s.", "Its runs, timed or not, include those on the perfect crystal, and any on an element, but not those behind its hull of competing phases."]}}